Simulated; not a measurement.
{"formula": "Zn2As2O7", "space_group": "C2/c", "property": "point defect", "of": {"defect": "Li on Zn's site", "site": ["Zn", "8f", 0.1845, 0.3136, 0.7078]}, "method": {"name": "DD-RSH-CAM supercell at one k-point, with the atoms held where r²SCAN left them after a search in PBEsol, and corrected for its size", "program": "VASP 6.6.1, with our DFT code for the band gap and the permittivities, and pydefect 0.10.1 for the correction", "known_error": "Four deep acceptors' levels were 0.4 to 1.2 eV deeper than measured."}, "notes": ["Charges from +1 to −1 were calculated, in a supercell of 66 atoms whose images lie 8.4 Å apart. There, at one mean-value k-point, away from Γ, VASP relaxed twelve defect structures with PBEsol, and then, with r²SCAN, the best at each charge that the defect held. A relaxation stops, often at its first step in the second functional, once it is predicted to gain under 4 meV more in the first or 8 meV in the second, and that gain is counted. One that runs out of steps may have up to 50 meV left. The size correction (after Kumagai and Oba) uses a static permittivity of 8.3 to 11.3 by axis. Of three sites it is on the one that is lowest at a charge of −1, by 0.02 and 0.09 eV in PBEsol. Its other charges were started only there, and on another site its levels may differ.", "This Li has no valence electron left to give once the defect's charge is −1, so at +1 the further holes are on the host's atoms. Only the nearest neighbours are listed, so longer bonds may be left out.", "The remaining notes are on the crystal's structure and ground state.", "The gap in r²SCAN is typically 20 to 30% too narrow, by our tests."], "caution": "Some of these results are doubtful; see the notes after them.", "structure": {"cell": {"a": 20.171, "b": 8.422, "c": 9.659, "beta": 100.04}, "sites": [["Zn", "8f", 0.0158, 0.1853, 0.0377], ["Zn", "8f", 0.164, 0.3152, 0.1651], ["Zn", "8f", 0.1845, 0.3136, 0.7078], ["As", "8f", 0.0684, 0.4832, 0.8679], ["As", "8f", 0.0984, 0.0017, 0.3135], ["As", "8f", 0.2408, 0.0186, 0.539], ["O", "4e", 0, 0.5942, 0.25], ["O", "8f", 0.0315, 0.0123, 0.8956], ["O", "8f", 0.0517, 0.3473, 0.4411], ["O", "8f", 0.0861, 0.3337, 0.984], ["O", "8f", 0.0925, 0.1597, 0.2056], ["O", "8f", 0.1159, 0.1611, 0.7331], ["O", "8f", 0.1306, 0.4986, 0.7728], ["O", "8f", 0.1603, 0.0617, 0.4535], ["O", "8f", 0.2071, 0.4916, 0.5785], ["O", "8f", 0.2372, 0.1544, 0.1243], ["O", "8f", 0.2443, 0.3263, 0.3517]], "relaxed_in": "r²SCAN", "starting_structure": "a measured one from the Crystallography Open Database"}, "values": {"host_band_gap_eV": 6.41, "stable_charges": [1, 0, -1], "further_charges_may_be_stable": true, "transition_levels": [{"charges": "+1/0", "above_valence_band_eV": 1.19, "below_conduction_band_eV": 5.22}, {"charges": "0/-1", "above_valence_band_eV": 2.46, "below_conduction_band_eV": 3.95}]}, "ground_state": {"method": "r²SCAN", "program": "our DFT code", "energy_above_hull_meV_per_atom": 0, "magnetic_order": "none"}, "notes_on_the_results": {"notes": ["VASP then ran DD-RSH-CAM on three of the defect's structures and on the perfect cell, with the atoms held. Those are the states that were stable in r²SCAN or might become so, and the hybrid hasn't tested any other charge. The valence-band top is the perfect cell's highest level, moved by r²SCAN's step from its k-point to the true top, and the gap of 6.4 eV is DD-RSH-CAM's by our DFT code. DD-RSH-CAM's share of exact exchange falls from 100% at short range to 29% at long range, which is the inverse of the crystal's electronic permittivity, and is half way between at 0.3 Å.", "As the Fermi level rises through the gap, the defect's charge goes from +1 to 0, then −1. (+1/0) lies 1.19 eV above the valence-band top and 5.22 eV below the conduction-band bottom. (0/−1) lies 2.46 eV above the valence-band top and 3.95 eV below the conduction-band bottom.", "Counting from the valence-band top, the study from r²SCAN's energies, in HSE06's gap of 4.2 eV, has (0/−1) at 1.25 eV. That puts (0/−1) 2.94 eV below HSE06's conduction-band bottom. That study's energy at a charge of 0 isn't plain r²SCAN's, whose self-interaction tends to spread a carrier. The trapped hole's energy is taken from its orbital, as calculated in the same structure without that carrier.", "At a charge of −1, it has 5 O at 1.92 to 2.08 Å, where Zn had 5 O at 1.94 to 2.07 Å. At a charge of 0, with one unpaired electron and 84% of the atoms' spin on one O, it has 5 O at 1.95 to 2.10 Å, where Zn had 5 O at 1.94 to 2.07 Å. At a charge of +1, it has 5 O at 1.88 to 2.08 Å, where Zn had 5 O at 1.94 to 2.07 Å, and lies 0.3 Å off the site, and one O atom has moved 1.1 Å off its site, and two O have formed a bond of 1.47 Å.", "At a charge of 0, DD-RSH-CAM leaves a force of 1.6 eV/Å, net of any in the perfect cell, on an atom, so that state might gain up to some tenths of an eV by relaxing. With self-interaction taken out, the study in r²SCAN traps a hole 1.25 eV from the valence-band top, at a charge of 0. Methods can differ by half an eV or more on such a carrier, even on one structure.", "No starting structure put a second hole into the first one's distortion, so a state with two may lie lower than any here, which would deepen its level or add one.", "In the study in r²SCAN, the last hole at a charge of +1 is bound hardly more deeply, if at all, than one that traps itself in the perfect crystal, which gains 0.50 eV with its self-interaction avoided. So it may belong or pass to the host, and that charge may not be stable. In our tests on nine oxides of Zn, Cd or main-group metals, DD-RSH-CAM's gap was always wider than the measured one, by 0.7 eV on average. So this gap may be too wide, and levels may lie nearer one edge or both than is given."]}, "run_times": {"this_property": ["Our DFT code, r²SCAN DFPT permittivity and Born charges with their ground state (66 atoms, 30 k-points, further k-points of its own for the field's response): 1.8 min on 16 vCPUs (AMD EPYC).", "Our DFT code, RPA@r²SCAN dielectric matrix at one q-point with its ground state (66 atoms, 1 k-point, 3,370 empty bands, 100 eV screening cutoff): 5.2 min on 16 vCPUs (AMD EPYC).", "Our DFT code, DD-RSH-CAM single point (66 atoms, 9 k-points): 4.8 min on 32 vCPUs (AMD EPYC).", "Our DFT code, DD-RSH-CAM's screened stand-in single point with band energies (66 atoms, 9 k-points, bands at 1 k-point): 6.2 min on 32 vCPUs (AMD EPYC).", "Our DFT code, r²SCAN single point (66 atoms, 15 k-points): 12 s on 16 vCPUs (AMD EPYC).", "Our DFT code, HSE06 single point with band energies (66 atoms, 9 k-points, bands at 1 k-point): 3.9 min on 32 vCPUs (AMD EPYC).", "Our DFT code, r²SCAN single point with band energies (66 atoms, 30 k-points, bands at 4 k-points): 25 s on 16 vCPUs (AMD EPYC).", "Our DFT code, r²SCAN DFPT Γ-point phonons, permittivity and Born charges with their ground state (66 atoms, 30 k-points, further k-points of its own for the field's response): 12 min on 16 vCPUs (AMD EPYC).", "pydefect, finite-size charge corrections, 19 runs: 2 to 4 s each on 4 vCPUs (AMD EPYC), summing to 53 s.", "Its runs, timed or not, include those on the perfect crystal, and the semilocal search for the defect's structures."]}}